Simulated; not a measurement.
{"material": "amorphous SiO₂/largely crystalline HfO₂ with an oxide layer of 75% Dy and 25% Lu", "family": "dipole layers between amorphous silica and largely crystalline hafnia", "design": {"dopant": "Dy", "codopant": "Lu", "share": 25}, "added_cations_1e14_per_cm2": {"Dy": 5.44, "Lu": 1.81}, "method": "Learned potentials made this structure. NEP89 quenched the two films, and PET-MAD relaxed them, and then, with every mass set to 25 u, melted the middle of the stack at 5000 K, held it at 3200 K for 4.5 ps, cooled it to 1400 K in 9 ps and then to 100 K, and relaxed it. r²SCAN in our DFT code at 500 eV (PAW, Γ point, dipole correction) then relaxed it for up to 12 steps, towards 0.12 eV/Å. Atoms tagged 0 stayed where the potentials put them, and those tagged 2 moved as one body. The undoped stacks' and crystalline oxides' values were calculated beforehand in our DFT code, with the same PAW files. A threshold shift is the vacuum step of a blank, which is the same stack with a layer of HfO₂, less this stack's. The learned potential is poor for open 4f shells, so it melted Y in place of Dy, and only the DFT relaxation tells the two apart. There Dy is trivalent, with its 4f electrons held in the core, so their levels are left out of the gap.", "check_against_measurements": "This method missed its check: for six elements, differences between mean shifts were 0.32 V off, where 0.25 was allowed and predicting no change gives 0.44. That supports a large change's direction, and not its size. The other quantities are unchecked. Measured with Dy alone, in other stacks: about −0.25 V from a 1 nm cap, of which an unknown share reached the interface (Van Elshocht et al., Journal of Vacuum Science and Technology B 27, 209, 2009). No measured shift was compared for Lu.", "limits": "There is no silicon channel, gate metal or fixed charge, and the layer was put at the interface by hand. The potentials have no explicit long-range electrostatics. PET-MAD's energies favour large dipoles more than r²SCAN's do, so it probably exaggerates differences between layers. The slab's free faces can set its gap. The melt's height is fixed by an assumed volume for each oxide, which the added thickness mostly repeats.", "note": "This is one small glass. Its step scatters from glass to glass by 0.6 to 1.2 V, depending on the layer, so only the mean of many is a prediction. A state's shares are as our DFT code divides it among the atoms, and another division would give other shares.", "caution": "Some of these results are doubtful; see the notes after them.", "zero_of_the_shifts": "The blank only adds HfO₂ to HfO₂, which should shift nothing, yet its vacuum step lies 0.26 ± 0.05 V from that of the stack with no layer, for an unknown cause. So the zero of these shifts is unsure by about that much, and those from the blank were mostly more negative than the measured ones.", "threshold_shift_of_all_cells_V": {"mean": -0.38, "standard_error": 0.07, "cells": 128, "mean_from_the_stack_with_no_layer": -0.116}, "r2SCAN": {"vacuum_step_hafnia_less_silica_eV": -1.049, "slab_gap_eV": 4.014, "highest_filled_state_shares": {"O": 0.94, "Si": 0.0, "Hf": 0.04, "Lu": 0.01, "Dy": 0.0}, "lowest_empty_state_shares": {"O": 0.41, "Si": 0.0, "Hf": 0.58, "Lu": 0.0, "Dy": 0.01}, "threshold_shift_V": -0.379, "largest_force_left_eV_per_angstrom": 0.443, "dopants": {"Dy": {"effective_coordination_number": 5.72, "oxygen_bond_angstrom": 2.291, "share_of_its_oxygens_on_Si": 0.48, "share_of_its_oxygens_on_Hf": 0.65}, "Lu": {"effective_coordination_number": 5.46, "oxygen_bond_angstrom": 2.23, "share_of_its_oxygens_on_Si": 0.09, "share_of_its_oxygens_on_Hf": 0.91}}, "Si_O_Si_bridges": 41, "oxygens_on_one_Si": 14, "O_O_bonds": 0}, "structure_from_the_learned_potentials": {"cell_angstrom": [10.5, 10.5, 29.0], "elements": "O Si Si Si O O O Si O O O Si Si O Si O Si Si Si O Si O O Si O O O Si Si O O O O O Si O O Si O O Si O O O O Si O O Si O O O O Si O Si O O O Si Si O O Si O O O O O O O O O O O O O O O Hf O O O Hf O O O Hf O O Hf O Hf O O O O Hf O O O Hf O O Hf O O Hf Hf Hf O O O Hf O Hf O O O O O Hf Hf Hf Hf O O O Hf Hf O O Hf O O O Hf Hf Hf O Hf O O O O Lu O Dy O O O Lu O O Dy Dy O O O O Dy Dy O Dy", "tags": "00111100000110111001000110100110001110100111110011010100111110001101111012212111111212121221211121122221122121122121221212122111122212221121222111111111111111111111", "positions_angstrom": [[3.377, 3.662, 5.832], [4.443, 4.417, 6.815], [7.044, 6.38, 9.004], [4.821, 1.926, 11.758], [6.425, 5.3, 10.077], [0.115, 9.623, 11.633], [4.053, 10.207, 8.28], [3.452, 9.07, 7.277], [10.32, 10.194, 5.645], [0.429, 7.787, 6.928], [9.6, 4.135, 7.143], [6.36, 6.772, 16.301], [4.032, 9.88, 9.952], [0.727, 4.237, 5.188], [3.275, 3.133, 14.113], [4.565, 0.62, 10.87], [1.351, 8.645, 11.046], [1.226, 7.245, 8.277], [0.24, 4.218, 8.262], [3.045, 4.718, 13.465], [5.361, 7.169, 6.76], [0.87, 9.965, 8.1], [9.397, 2.346, 5.154], [8.578, 7.17, 11.367], [0.583, 1.378, 10.016], [4.699, 8.564, 6.373], [8.327, 0.684, 11.892], [9.644, 3.925, 5.556], [10.428, 0.563, 8.775], [1.765, 7.868, 12.388], [9.168, 10.302, 9.516], [4.219, 6.012, 6.693], [7.773, 5.666, 7.787], [6.551, 6.678, 5.768], [0.779, 2.88, 10.644], [7.236, 6.538, 12.125], [10.265, 3.775, 9.71], [0.819, 9.331, 6.6], [3.625, 2.209, 12.826], [2.749, 7.837, 8.115], [1.814, 3.294, 6.034], [8.292, 7.056, 9.779], [0.472, 3.251, 12.162], [2.594, 8.628, 15.8], [1.068, 6.634, 14.892], [4.084, 5.469, 12.395], [6.019, 4.172, 6.423], [0.948, 5.666, 8.373], [9.123, 10.022, 11.114], [4.983, 8.68, 10.408], [9.992, 1.498, 7.522], [9.876, 6.59, 12.001], [1.41, 1.772, 5.624], [3.727, 3.941, 9.917], [2.364, 9.515, 6.149], [7.235, 5.285, 6.278], [9.658, 2.249, 15.924], [2.316, 3.24, 10.22], [0.787, 7.782, 9.773], [7.173, 0.628, 13.074], [6.826, 4.972, 11.645], [4.112, 3.984, 8.34], [5.928, 7.349, 8.288], [10.37, 1.303, 5.94], [3.608, 5.341, 10.841], [8.062, 0.97, 14.384], [1.483, 3.366, 7.632], [6.251, 9.891, 13.418], [4.901, 3.086, 10.635], [7.994, 4.023, 12.065], [5.504, 4.713, 12.559], [8.346, 4.826, 5.161], [7.493, 10.459, 17.154], [3.362, 5.373, 22.028], [10.361, 0.122, 22.025], [10.135, 2.638, 18.637], [6.861, 7.9, 21.838], [7.304, 3.534, 15.836], [7.785, 6.528, 15.625], [3.384, 5.762, 19.303], [5.341, 5.498, 16.271], [1.738, 1.27, 20.191], [3.33, 10.044, 18.112], [10.362, 3.899, 23.414], [9.571, 8.554, 15.294], [8.61, 2.605, 23.785], [8.677, 1.053, 20.201], [1.612, 1.235, 22.308], [4.231, 6.904, 13.09], [5.111, 7.857, 23.794], [3.362, 3.897, 23.411], [5.688, 9.374, 19.362], [5.113, 1.234, 22.308], [6.647, 7.29, 17.808], [8.676, 6.398, 20.191], [4.395, 3.149, 15.233], [3.36, 2.646, 21.824], [9.758, 6.495, 16.003], [4.765, 1.16, 20.158], [1.615, 5.045, 23.845], [3.362, 0.119, 22.022], [8.612, 6.491, 22.325], [1.611, 2.605, 23.779], [6.198, 1.866, 12.636], [1.067, 1.692, 16.127], [8.612, 10.302, 23.842], [10.362, 5.375, 22.032], [6.921, 7.662, 19.696], [10.361, 9.154, 23.42], [2.054, 8.358, 17.733], [2.76, 6.36, 17.438], [5.112, 2.604, 23.78], [10.354, 2.65, 21.827], [9.074, 10.41, 15.914], [5.112, 5.044, 23.844], [10.169, 7.811, 19.655], [10.353, 7.901, 21.839], [8.609, 7.858, 23.8], [4.402, 4.056, 18.525], [6.86, 2.648, 21.825], [5.236, 1.486, 17.486], [8.611, 1.238, 22.31], [8.764, 3.439, 17.307], [5.114, 6.486, 22.322], [6.863, 3.897, 23.413], [7.164, 3.088, 18.406], [3.318, 7.852, 19.248], [10.448, 0.212, 17.418], [3.765, 9.631, 19.98], [3.362, 9.153, 23.417], [6.864, 5.373, 22.03], [1.613, 10.3, 23.839], [10.454, 0.69, 19.372], [5.111, 10.3, 23.84], [1.609, 7.858, 23.792], [8.614, 5.046, 23.846], [5.548, 3.396, 16.893], [3.272, 2.43, 19.235], [6.862, 9.152, 23.42], [1.309, 6.388, 20.138], [1.612, 6.487, 22.322], [6.863, 0.12, 22.025], [3.359, 7.898, 21.837], [8.548, 8.905, 19.5], [0.148, 7.581, 17.661], [6.785, 1.108, 19.188], [9.637, 5.166, 17.648], [3.494, 6.598, 15.383], [9.726, 4.851, 14.698], [5.201, 6.434, 20.191], [5.388, 7.953, 15.666], [1.018, 8.736, 14.249], [1.823, 2.887, 14.727], [0.604, 0.208, 14.904], [5.755, 8.245, 12.277], [8.484, 3.224, 14.024], [2.182, 4.068, 19.709], [1.032, 9.316, 19.492], [2.341, 2.053, 17.57], [8.2, 8.748, 11.599], [5.359, 9.806, 17.01], [0.644, 5.286, 13.111], [2.514, 9.62, 10.476], [0.084, 4.429, 19.874]]}, "structure_after_r2SCAN": {"cell_angstrom": [10.5, 10.5, 29.0], "elements": "O Si Si Si O O O Si O O O Si Si O Si O Si Si Si O Si O O Si O O O Si Si O O O O O Si O O Si O O Si O O O O Si O O Si O O O O Si O Si O O O Si Si O O Si O O O O O O O O O O O O O O O Hf O O O Hf O O O Hf O O Hf O Hf O O O O Hf O O O Hf O O Hf O O Hf Hf Hf O O O Hf O Hf O O O O O Hf Hf Hf Hf O O O Hf Hf O O Hf O O O Hf Hf Hf O Hf O O O O Lu O Dy O O O Lu O O Dy Dy O O O O Dy Dy O Dy", "tags": "00111100000110111001000110100110001110100111110011010100111110001101111012212111111212121221211121122221122121122121221212122111122212221121222111111111111111111111", "positions_angstrom": [[3.377, 3.662, 5.832], [4.443, 4.417, 6.815], [7.06, 6.425, 8.984], [4.798, 2.02, 11.725], [6.449, 5.349, 10.032], [0.198, 9.687, 11.57], [4.053, 10.207, 8.28], [3.452, 9.07, 7.277], [10.32, 10.194, 5.645], [0.429, 7.787, 6.928], [9.6, 4.135, 7.143], [6.782, 7.087, 15.907], [4.112, 9.912, 9.974], [0.727, 4.237, 5.188], [3.375, 3.475, 13.98], [4.383, 0.773, 10.829], [1.358, 8.643, 10.939], [1.226, 7.245, 8.277], [0.24, 4.218, 8.262], [3.063, 4.887, 13.066], [5.361, 7.169, 6.76], [0.87, 9.965, 8.1], [9.397, 2.346, 5.154], [8.618, 7.169, 11.306], [0.585, 1.404, 10.007], [4.699, 8.564, 6.373], [8.286, 0.696, 11.701], [9.644, 3.925, 5.556], [10.428, 0.563, 8.775], [1.731, 7.747, 12.21], [9.194, 10.251, 9.478], [4.219, 6.012, 6.693], [7.773, 5.666, 7.787], [6.551, 6.678, 5.768], [0.746, 2.909, 10.634], [7.296, 6.565, 12.097], [10.23, 3.778, 9.697], [0.819, 9.331, 6.6], [3.726, 2.291, 12.926], [2.749, 7.837, 8.115], [1.814, 3.294, 6.034], [8.272, 7.175, 9.731], [0.425, 3.276, 12.159], [3.226, 8.675, 15.387], [1.458, 6.806, 14.692], [4.136, 5.684, 12.09], [6.019, 4.172, 6.423], [0.948, 5.666, 8.373], [9.169, 10.012, 11.078], [5.185, 8.891, 10.587], [9.992, 1.498, 7.522], [9.905, 6.467, 11.801], [1.41, 1.772, 5.624], [3.681, 4.017, 9.872], [2.364, 9.515, 6.149], [7.235, 5.285, 6.278], [9.965, 2.304, 15.556], [2.267, 3.36, 10.266], [0.707, 7.824, 9.705], [7.257, 0.838, 12.988], [6.849, 5.025, 11.584], [4.112, 3.984, 8.34], [5.928, 7.349, 8.288], [10.37, 1.303, 5.94], [3.634, 5.521, 10.563], [8.36, 1.202, 14.099], [1.483, 3.366, 7.632], [6.328, 10.198, 13.627], [4.834, 3.208, 10.644], [7.99, 4.011, 11.88], [5.489, 4.871, 12.44], [8.346, 4.826, 5.161], [7.894, 10.597, 16.725], [3.808, 5.792, 21.526], [10.806, 0.541, 21.523], [10.759, 2.89, 17.994], [7.306, 8.319, 21.336], [7.662, 3.78, 15.316], [8.259, 6.782, 15.434], [3.884, 6.073, 18.924], [5.855, 5.807, 16.216], [2.184, 1.602, 19.729], [3.826, 10.262, 17.524], [10.808, 4.318, 22.912], [10.033, 8.824, 14.919], [9.056, 3.024, 23.283], [9.086, 1.539, 19.707], [2.057, 1.655, 21.806], [4.248, 7.1, 12.796], [5.556, 8.277, 23.291], [3.808, 4.317, 22.908], [6.11, 9.77, 19.052], [5.559, 1.654, 21.806], [6.825, 8.052, 17.225], [9.107, 6.843, 19.689], [4.496, 3.956, 15.022], [3.806, 3.066, 21.322], [10.216, 6.771, 15.766], [5.199, 1.549, 19.634], [2.061, 5.464, 23.342], [3.807, 0.539, 21.52], [9.057, 6.91, 21.823], [2.056, 3.024, 23.276], [6.239, 1.974, 12.461], [1.443, 1.941, 16.05], [9.057, 10.721, 23.34], [10.808, 5.794, 21.53], [7.336, 8.125, 19.198], [10.806, 9.574, 22.918], [2.585, 8.558, 17.304], [3.157, 6.534, 17.104], [5.557, 3.023, 23.278], [10.8, 3.069, 21.324], [9.486, 10.666, 15.583], [5.558, 5.463, 23.341], [10.643, 8.218, 19.216], [10.798, 8.321, 21.337], [9.054, 8.278, 23.298], [4.916, 4.341, 18.227], [7.306, 3.067, 21.323], [5.798, 1.694, 16.798], [9.056, 1.657, 21.808], [9.192, 3.781, 16.703], [5.559, 6.906, 21.819], [7.308, 4.316, 22.911], [7.674, 3.335, 17.868], [3.863, 8.155, 18.795], [10.796, 0.392, 17.134], [4.112, 10.016, 19.466], [3.807, 9.572, 22.915], [7.309, 5.792, 21.528], [2.058, 10.719, 23.336], [10.854, 1.017, 19.006], [5.556, 10.719, 23.337], [2.054, 8.278, 23.29], [9.059, 5.465, 23.344], [6.012, 3.66, 16.491], [3.7, 2.848, 18.916], [7.307, 9.572, 22.917], [1.745, 6.789, 19.67], [2.057, 6.907, 21.82], [7.308, 0.539, 21.523], [3.805, 8.317, 21.334], [9.034, 9.368, 19.066], [0.627, 7.919, 17.256], [7.222, 1.28, 18.609], [10.082, 5.459, 17.37], [3.954, 6.507, 15.093], [10.067, 4.971, 14.63], [5.742, 6.811, 19.704], [5.848, 7.942, 14.852], [1.521, 8.947, 14.052], [1.949, 3.298, 14.658], [1.283, 0.44, 14.761], [5.98, 8.384, 12.535], [9.076, 3.294, 13.572], [2.584, 4.467, 19.305], [1.622, 9.642, 19.096], [2.988, 2.342, 17.18], [8.326, 8.739, 11.689], [5.746, 10.028, 16.271], [0.906, 5.544, 12.967], [2.589, 9.535, 10.428], [0.487, 4.791, 19.363]]}, "notes_on_the_results": {"known_limit": "Where our DFT code holds a lanthanide's 4f shell in the core, it uses pslibrary's PAW files with an added f projector. That projector was set by agreement with VASP, so a repeat in VASP isn't wholly independent. "}, "run_times": ["melt and quench of 2 cells with the learned potential PET-MAD, 64 runs (164 atoms): 1,991 to 6,834 s each on 4 vCPUs (AMD EPYC, Intel Xeon).", "r²SCAN relaxation in our DFT code, 128 runs (164 atoms): 151 to 884 s each on 16 vCPUs (AMD EPYC, Intel Xeon).", "HSE06 single point in our DFT code, 4 runs (164 atoms): 485 to 964 s each on 16 vCPUs (AMD EPYC, Intel Xeon)."]}